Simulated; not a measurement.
{"formula": "Mo", "space_group": "Im-3m", "property": "the elastic constants, and the bulk, shear and Young's moduli", "method": {"name": "small strains, starting from the crystal as relaxed in revPBE+D3", "program": "our DFT code", "run_in": "revPBE+D3", "as_run": ["Our DFT code strained the relaxed crystal, in revPBE+D3."], "in_general": "The cell is strained slightly along each independent direction, its atoms are relaxed, and the elastic constants are read from the stresses, in the ground state's own method and magnetic order. The moduli are Hill's means for a dense polycrystal at 0 K. They say how a perfect crystal gives at first, and nothing of when it yields or breaks. Our DFT code, VASP or ABINIT gives the forces and stresses, and our own scripts fit the constants to them. Outside our DFT code they also relax the atoms, and they correct VASP's stress for its cutoff."}, "notes": ["Our DFT code strained the relaxed crystal, in revPBE+D3."], "structure": {"cell": {"a": 3.114}, "sites": [["Mo", "2a", 0, 0, 0]], "relaxed_in": "revPBE+D3", "starting_structure": "a measured one from the Crystallography Open Database"}, "values": {"bulk_modulus_in_GPa": 286, "shear_modulus_in_GPa": 137, "Young's_modulus_in_GPa": 355}, "notes_on_the_results": {"notes": ["Elastic constants in GPa (atoms relaxed under strains of about 2%): C₁₁ = 511, C₁₂ = 174, C₄₄ = 119.", "A polycrystal, by Hill's mean: bulk modulus 286 GPa, shear modulus 137 GPa, Young's modulus 355 GPa, Poisson's ratio 0.29."]}, "run_times": {"this_calculation": ["Our DFT code, revPBE+D3 relaxation in a fixed cell for the elastic constants, 2 runs (1 atom, 30×30×30 k-mesh, 1 step): 6 s each on 4 vCPUs (AMD EPYC)."]}}